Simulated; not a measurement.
{"step": "Co(cyclo[CCHCHCHCH])* → Co* + cyclo[CCHCHCHCH]*", "face": "Co(0001)", "about": "Part of a network of reactions for the thermal atomic layer deposition of Co on itself. The slab was cut from the crystal at rev-vdW-DF2's lattice (a = 2.478, c = 4.003 Å), and is 6.0 Å thick, with its lowest 50% of atoms held. It's a magnet in rev-vdW-DF2, with up to 1.7 μB on an atom, and the learned potentials that proposed its structures take no spin. In rev-vdW-DF2's tests of this slab with Cl, CO and an adatom, a finer k-mesh than the energies' moved an energy of adsorption by up to 0.02 eV (1.2%), a wider cell (where the site was the same) by 0.01 eV (0.7%), and more held layers by 0.02 eV (0.9%), where the percentages are of those energies' mean size. r²SCAN+rVV10 makes the clean slab a stronger magnet than rev-vdW-DF2 does (1.80 μB an atom against 1.67), and can stand apart on it: counted from CH₄ and H₂, it puts a C atom 0.67 eV higher, against at most 0.13 on the pure metals without spin.", "method": "Plane-wave PAW DFT in our DFT code. rev-vdW-DF2 made the structures and vibrations, from starts that learned potentials proposed, and r²SCAN+rVV10, optB88-vdW and RPBE are single points on those structures. optB88-vdW is close kin to rev-vdW-DF2, so their agreement shows little, and RPBE has no dispersion, so it binds large fragments too weakly. A star marks what is adsorbed. Each fragment is alone in its cell on a clean face, where a film that grows is crowded and rough. Energies are electronic, with no zero-point energy unless they say so. The slab is Co64, with its lowest 32 atoms held, in a cell of 0.85 nm² by 22.5 Å, with a dipole correction. Its k-mesh is 2×2 shifted for structures and 3×3 shifted for energies, which are extrapolated from a Gaussian smearing of 0.2 eV. Each energy had a search for lower electronic states. rev-vdW-DF2's also tested for a magnet, and the other methods have spin only where it found one. Wavenumbers are with the slab held still, so by the reduced mass the stretch of a bond to one of its atoms is too low, by up to about half where that atom is much the lighter. Reactants and products are each at their lowest found, and apart, from runs that aren't among those timed here. Atoms count as bonded within 1.22 times the sum of their covalent radii plus 0.1 Å, and hollows of different stacking aren't told apart.", "search": "The learned potential PET-MAD began 32 scans, and refined the lowest, which it also tried at 24 other places. Another learned potential climbed from 32 copies of the lowest tops. DFT tried 4 of the lowest paths, and a lower one may exist. Moves between sites and conformers are taken to be faster than the step. One calculator jumped between all these structures, which is the likely cause of any warning on its trajectory's energy.", "known_errors": ["Against 15 barriers of small molecules on Ru, Rh, Ir and NiAl, derived from measurements (three are those of functionals that match molecular beams, one of them RPBE), the mean absolute error was 0.41 eV (46% of the mean size) in rev-vdW-DF2, 0.50 (55%) in r²SCAN+rVV10, 0.35 (39%) in optB88-vdW and 0.16 (18%) in RPBE. On average rev-vdW-DF2 put the 7 from the gas 0.56 eV (77%) too low, the 5 splittings on the surface 0.29 eV (31%) too low and the 3 recombinations 0.28 eV (22%) too high. In rev-vdW-DF2, 29 differences between them of over 0.2 eV (0.87 on average) were 58% off, and 86% had the right sign. So rev-vdW-DF2 missed our pass mark (0.2 eV and 25%, with differences under 50% off and 85% right in sign). RPBE met it. Trends between faces are barely tested. No measured case had a halogen, a precursor or a large ligand, or was on Mo or a silicide.", "In all 26 whole reactions that were checked against tabulated enthalpies (of metal halides, carbonyls and RuO₄), all four methods put the way from the gaseous precursor to the film too far uphill, by a mean 1.6 to 1.9 eV a molecule (47% to 57% of the mean size). Their spread doesn't show this error, and how it's shared among the steps is unknown.", "A random 162 steps were searched again on PET-MAD alone, about three times as hard and from another seed. In rev-vdW-DF2 its top was over 0.1 eV lower (about 14% of a typical barrier) in 24, and that much higher in 11. Only 10 of the lower ones were converged saddles that lead to the products, and those were at most 0.5 eV lower.", "As a test of the program alone, VASP made r²SCAN+rVV10 single points on the same structures for 1099 steps of smaller fragments without spin. Its barriers differed from our DFT code's by a mean 0.004 eV (0.6% of their mean size), and by at most 0.03."], "outcome": "The top is a saddle that was converged on DFT's forces, with a negative curvature along its mode. DFT relaxations from its two sides gave the structures before and after it. Those could stop at 0.05 eV/Å, so either may be a shelf and no true minimum.", "top_above_the_reactants_eV": {"rev-vdW-DF2": 0.76, "r²SCAN+rVV10": 0.69, "optB88-vdW": 0.75, "RPBE": 0.74, "range": "0.07 eV, 10% of their mean size (0.07 eV without RPBE)"}, "reaction_energy_eV": {"rev-vdW-DF2": 0.63, "r²SCAN+rVV10": 0.64, "optB88-vdW": 0.62, "RPBE": 0.57, "range": "0.07 eV, 11% of their mean size (0.02 eV without RPBE)", "signs": "agree"}, "rates": {"about": "By transition-state theory, at kT/h over the highest in free energy of the top and the two sides, with no tunnelling, diffusion or count of equivalent paths. Where two fragments meet, a constant is per site, and is to be multiplied by both coverages. The adsorbate's atoms vibrate harmonically on a rigid slab, with imaginary modes and those under 50 cm⁻¹ raised to that, which understates the entropy of what is loosely bound.", "°C": [200, 300, 400], "forward": {"rev-vdW-DF2_zero_point_change_to_the_top_eV": -0.03, "rev-vdW-DF2_prefactor_over_the_top_at_300_°C_per_s": "4.1e+12", "log10_rate_constant_per_s": {"rev-vdW-DF2": [4.8, 6.1, 7.1], "r²SCAN+rVV10": [5.5, 6.8, 7.7], "optB88-vdW": [4.9, 6.3, 7.2], "RPBE": [5.0, 6.3, 7.3], "range": [0.7, 0.7, 0.6], "range_without_RPBE": [0.7, 0.7, 0.6]}}, "backward": {"rev-vdW-DF2_zero_point_change_to_the_top_eV": 0.0, "rev-vdW-DF2_prefactor_over_the_top_at_300_°C_per_s": "2.1e+12", "log10_rate_constant_per_s": {"rev-vdW-DF2": [10.9, 11.1, 11.3], "r²SCAN+rVV10": [11.8, 11.9, 12.0], "optB88-vdW": [11.0, 11.2, 11.4], "RPBE": [10.5, 10.8, 11.1], "range": [1.3, 1.1, 0.9], "range_without_RPBE": [0.9, 0.8, 0.7]}}}, "in_rev-vdW-DF2": {"apart": {"Co(cyclo[CCHCHCHCH])*": "Co to 3 Co; C to 1 Co (×5)", "Co*": "Co to 3 Co", "cyclo[CCHCHCHCH]*": "C to 3 Co; C to 1 Co (×4)"}, "along_the_path": {"before": {"eV_against_the_top_on_the_structures_mesh": -0.62, "parting_Co1–C2_Å": 1.91, "bonded": "Co to 3 Co; C to 1 Co (×5)"}, "top": {"eV_against_the_top_on_the_structures_mesh": 0.0, "parting_Co1–C2_Å": 3.24, "bonded": "Co to 3 Co; C to 3 Co; C to 1 Co (×4)"}, "after": {"eV_against_the_top_on_the_structures_mesh": -0.07, "parting_Co1–C2_Å": 4.18, "bonded": "Co to 3 Co; C to 3 Co; C to 1 Co (×4)"}}, "at_the_top": {"bonds_to_the_slab_Å": {"Co1–Co(s)": [2.21, 2.21, 2.34], "C2–Co(s)": [1.94, 2.21, 2.22], "C3–Co(s)": [1.99], "C5–Co(s)": [2.21], "C7–Co(s)": [2.24], "C9–Co(s)": [1.99]}, "own_bonds_Å": {"C2–C3": 1.48, "C3–C5": 1.47, "C5–C7": 1.43, "C2–C9": 1.48, "C7–C9": 1.47}, "bader_charge_e": -0.61, "bader_charges_e": {"Co1": 0.08, "C2": -0.33, "C3": -0.15, "C5": -0.14, "C7": -0.14, "C9": -0.15}, "work_function_eV": {"clean": 5.21, "with_it": 4.15}, "d_band_centre_of_the_bonded_atoms_when_clean_eV": -1.39, "moment_of_the_cell_μB": {"clean": 106.89, "with_it": 106.89}, "largest_move_of_a_slab_atom_Å": 0.3, "wavenumbers_cm-1": "62 77 132 138 151 209 236 338 342 575 585 686 725 740 751 770 840 931 940 986 1022 1065 1199 1209 1288 1334 3053 3054 3083 3096", "structure_Å": "Co1 0.00 0.00 1.75; C2 0.00 -3.24 1.63; C3 -1.17 -4.10 1.93; H4 -2.09 -3.73 2.38; C5 -0.68 -5.47 2.16; H6 -1.27 -6.25 2.63; C7 0.75 -5.44 2.15; H8 1.38 -6.21 2.61; C9 1.19 -4.06 1.93; H10 2.10 -3.65 2.37; Co(s) 1.31 0.31 -0.01; Co(s) -0.01 -1.83 0.29; Co(s) -1.31 0.31 -0.01; Co(s) -1.26 -3.96 -0.05; Co(s) 1.26 -3.97 -0.05; Co(s) 0.00 -6.13 0.16"}}, "doubts": ["Some of these results are doubtful; see the notes after them."], "notes_on_the_results": {"doubts": ["Co(cyclo[CCHCHCHCH])* has a ring that lies on the slab, and holds its Co by only one carbon, so it's well on the way to splitting.", "On a rigid slab the saddle has no imaginary mode, so its lowest one is left out of the rates.", "The top changes the cell's moment by +0.0 μB in rev-vdW-DF2, but by +2.3 in r²SCAN+rVV10, so their magnetic states may differ."]}, "run_times": ["a search for a fragment's poses with the learned potential PET-MAD (74 atoms): 623 s on 16 vCPUs (Intel Xeon).", "a search for a step's saddles with the learned potential PET-MAD (74 atoms): 1,317 s on 16 vCPUs (Intel Xeon).", "rev-vdW-DF2 search for a saddle and its ends in our DFT code, with the learned potential PET-MAD choosing the steps, 2 runs (74 atoms): 673 to 4,475 s each on 16 vCPUs (AMD EPYC).", "rev-vdW-DF2 relaxation of a slab in our DFT code (64 atoms): 82 s on 16 vCPUs (Intel Xeon).", "rev-vdW-DF2 single point on a slab in our DFT code, with a search for lower electronic states, 3 runs (64 to 74 atoms): 138 to 541 s each on 16 vCPUs (Intel Xeon).", "r²SCAN+rVV10 single point on a slab in our DFT code, with a search for lower electronic states, 2 runs (64 to 74 atoms): 241 to 329 s each on 16 vCPUs (AMD EPYC).", "optB88-vdW single point on a slab in our DFT code, with a search for lower electronic states, 2 runs (64 to 74 atoms): 223 to 277 s each on 16 vCPUs (AMD EPYC, Intel Xeon).", "RPBE single point on a slab in our DFT code, with a search for lower electronic states, 2 runs (64 to 74 atoms): 124 to 318 s each on 16 vCPUs (AMD EPYC, Intel Xeon).", "searches for saddles and their ends with a learned potential, and not DFT (74 atoms): 32 s on one shared H100.", "rev-vdW-DF2 force constants of an adsorbate by finite differences in our DFT code, 2 runs (74 atoms): 702 to 2,001 s each on 16 vCPUs (AMD EPYC, Intel Xeon)."]}